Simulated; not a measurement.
{"formula": "MnPSe3", "space_group": "C2/m", "property": "lattice thermal conductivity", "of": {"temperature_K": 600}, "method": {"name": "the phonons' Boltzmann equation with three-phonon, four-phonon and isotope scattering but none by spins, and wave-like tunnelling between branches, on forces from r²SCAN+rVV10", "program": "The DFT code, phono3py 4.13 and FourPhonon 1.3, with our own scripts for the force constants", "known_error": "In our test of r²SCAN+rVV10 near 300 K on 14 crystals of layers or chains, and none of molecules, it was typically a factor of 1.4 from the measured value, and mostly too high. None of those was a metal or a magnet, or held hydrogen."}, "notes": ["The crystal is taken as perfectly ordered, and any mixing of its elements on one kind of site, as in a solid solution, would usually lower the conductivity, and greatly if their masses differ widely.", "The conductivity is a mean over directions, for the perfect lattice as it is at 0 K, whether or not that survives to this temperature.", "The force constants were fitted to the forces in 142 randomly displaced supercells, with Born charges found by perturbation theory with PBEsol+U, on the crystal as relaxed in that, with a U of 3.9 eV on Mn.", "Across weak bonds the value is the least sure: in three layered crystals, other random supercells moved it by 11 to 24%, and the ratio of the best direction to the worst by up to 37%.", "The forces are those of the antiferromagnetic state that was calculated, at 0 K. Heat that the spins carry is left out, and so is their scattering of phonons. That scattering would lower the lattice's part, above all where the spins are disordered. In our test at 300 K, MnF₂, MnO and MnTe, and NiO and Fe₂O₃ with a U, came out at 0.7 to 1.4 times their measured conductivities, but Cr₂O₃ at 3.4 times.", "The strongest bonds set the cubic forces' share, which says little of a loosely held atom.", "The carriers' medians are weighted by the heat that each mode carries, and that of the free path needn't be the product of the other two. These medians follow whichever modes still carry the heat, so more scattering can raise them.", "The carriers' speed along a direction is only its part that way, and the figures that name no direction are of the mean.", "Branches are counted from the lowest at each wavevector.", "The phonons' mesh has 990 wavevectors, and a listed mode's share of the heat is that of all its equivalent wavevectors together. The modes nearest Γ also stand for the longer waves that the mesh misses, so their shares, and those of the lowest frequencies, depend on the mesh.", "Tunnelling between branches is in the conductivity, and is left out of the shares of the heat and of the medians.", "An element's sites are numbered in the order in which the structure lists them.", "The heat capacity and the diffusivity too are the vibrations' alone.", "Wavevectors q are in the reciprocal axes of the conventional cell.", "The remaining notes are on the crystal's structure and ground state.", "Without a U, the gap in r²SCAN+rVV10 of a compound with moments on an open d shell can be several times too narrow.", "r²SCAN+rVV10 can choose the wrong magnetic order, or give one to a crystal that really has none."], "structure": {"cell": {"a": 6.347, "b": 11.002, "c": 7.074, "beta": 107.01}, "sites": [["Mn", "4g", 0, 0.1673, 0], ["P", "4i", 0.4463, 0, 0.8356], ["Se", "4i", 0.2483, 0, 0.2501], ["Se", "8j", 0.2483, 0.3336, 0.2515]], "relaxed_in": "r²SCAN+rVV10", "starting_structure": "a calculated one from the Open Quantum Materials Database"}, "values": {"conductivity_W_per_m_K": 1.7, "conductivity_by_axis_W_per_m_K": {"a": 2.4, "b": 2.2, "c": 0.82}, "principal_conductivities_W_per_m_K": [0.64, 2.2, 2.4], "isotopically_pure_conductivity_W_per_m_K": 1.8, "conductivity_in_100_nm_grains_W_per_m_K": 1.3, "conductivity_by_axis_within_one_100_nm_grain_W_per_m_K": {"a": 1.8, "b": 1.8, "c": 0.56}, "frequency_below_which_heat_is_carried_in_100_nm_grains_cm-1": {"50%": 41, "90%": 87}, "percent_of_heat_by_the_lowest_three_branches_in_100_nm_grains": 75, "lattice_thermal_diffusivity_mm2_per_s": 1.0, "isochoric_heat_capacity_MJ_per_m3_K": 1.71, "heat_carriers": {"median_free_path_nm": 22, "median_speed_km_per_s": 2.2, "median_lifetime_ps": 9.0, "percent_of_heat_capacity_that_carries_half_the_heat": 0.97}, "heat_carriers_along_the_best_direction": {"median_speed_km_per_s": 2.0, "median_lifetime_ps": 7.3, "percent_of_heat_capacity_that_carries_half_the_heat": 0.59}, "heat_carriers_along_the_worst_direction": {"median_speed_km_per_s": 1.6, "median_lifetime_ps": 25, "percent_of_heat_capacity_that_carries_half_the_heat": 0.09}, "frequency_below_which_heat_is_carried_cm-1": {"50%": 35, "90%": 74}, "percent_of_heat_by_frequency_cm-1": {"0 to 20": 15, "20 to 40": 43, "40 to 60": 23, "60 to 80": 11, "80 to 100": 3, "100 to 120": 1, "over 120": 5}, "percent_of_heat_by_branch": {"1": 24, "2": 27, "3": 28, "4": 11, "5": 0, "6": 1, "7 to 30": 8}, "modes_that_carry_the_most_heat": [{"branch": 3, "at": "q = (0, 1/5, 1/9)", "equivalent_wavevectors": 4, "frequency_cm-1": 28, "speed_km_per_s": 4.1, "lifetime_ps": 19, "percent_of_heat": 2.3}, {"branch": 3, "at": "q = (1/11, 0, 0)", "equivalent_wavevectors": 2, "frequency_cm-1": 22, "speed_km_per_s": 4.4, "lifetime_ps": 31, "percent_of_heat": 2.1}, {"branch": 3, "at": "q = (0, 1/5, 0)", "equivalent_wavevectors": 2, "frequency_cm-1": 27, "speed_km_per_s": 4.3, "lifetime_ps": 21, "percent_of_heat": 1.9}, {"branch": 3, "at": "q = (1/11, 1/5, 0)", "equivalent_wavevectors": 4, "frequency_cm-1": 34, "speed_km_per_s": 4.2, "lifetime_ps": 14, "percent_of_heat": 1.8}, {"branch": 3, "at": "q = (1/11, 0, −1/9)", "equivalent_wavevectors": 2, "frequency_cm-1": 22, "speed_km_per_s": 4.2, "lifetime_ps": 24, "percent_of_heat": 1.7}, {"branch": 3, "at": "q = (1/11, 1/5, −1/9)", "equivalent_wavevectors": 4, "frequency_cm-1": 35, "speed_km_per_s": 4.2, "lifetime_ps": 13, "percent_of_heat": 1.6}, {"branch": 1, "at": "q = (1/11, 0, −1/9)", "equivalent_wavevectors": 2, "frequency_cm-1": 13, "speed_km_per_s": 2.2, "lifetime_ps": 79, "percent_of_heat": 1.5}, {"branch": 1, "at": "q = (0, 1/5, 1/9)", "equivalent_wavevectors": 4, "frequency_cm-1": 16, "speed_km_per_s": 2.2, "lifetime_ps": 41, "percent_of_heat": 1.4}], "heat_capacity_weighted_anharmonic_linewidth_percent_of_frequency": 4.0, "that_linewidth_without_four_phonon_scattering_percent": 2.4, "cubic_forces_at_classical_thermal_displacements_percent_of_harmonic": 24, "four_phonon_percent_of_heat_carrying_phonons_scattering": 14, "tunnelling_percent_of_conductivity": 10}, "ground_state": {"method": "r²SCAN+rVV10", "program": "dft", "energy_above_hull_meV_per_atom": 0, "magnetic_order": "antiferromagnetic"}, "notes_on_the_results": {"notes": ["The direction of the lowest principal value lies 2° from the normal to a and b.", "The conductivity would be 18% higher without four-phonon scattering, and unchanged in the relaxation-time approximation.", "Our own correction for the longest sound waves, which phono3py's mesh samples poorly, gives 10% of the conductivity.", "The grains' walls are taken to scatter every phonon. The conductivity in grains includes 0.17 W/(m K) of tunnelling, which was calculated again with the walls' scattering added to the modes' widths. The values by axis within one grain include tunnelling.", "Tunnelling isn't calculated again for the mean values without four-phonon scattering and with one isotope of each element, but is held at 0.17 W/(m K).", "By the fitted force constants, the lowest optical mode at Γ is 53 cm⁻¹, with 69% of its kinetic energy on Se (48% on Se2 and 21% on Se1) and 31% on Mn; and the lowest mode of the waves that double the cell, at q = (0, 0, 1/2), is 20 cm⁻¹, moving the atoms mostly along a, with 73% of its kinetic energy on Se (49% on Se2 and 24% on Se1) and 18% on Mn. Under 40 cm⁻¹ the fit can be off by tens of cm⁻¹, and can hide a weak instability. A mode can be low because its atoms are heavy, so these shares needn't show which atom is held most loosely.", "A separate calculation of its harmonic spectrum, by frozen waves, found no imaginary mode at its own wavevectors."]}, "run_times": {"this_property": ["Drawing of randomly displaced supercells: 2 s on 4 vCPUs (AMD EPYC).", "r²SCAN+rVV10 single point, 146 runs (spin-polarised): from 10 s (30 atoms, 9 k-points) to 2.7 min (50 atoms, 18 k-points) on 16 vCPUs, summing to 1.8 h.", "PBEsol+U single point (10 atoms, 45 k-points, spin-polarised): 22 s on 4 vCPUs (Intel Xeon).", "PBEsol+U relaxation (10 atoms, 45 k-points, spin-polarised, 8 steps): 65 s on 4 vCPUs (Intel Xeon).", "PBEsol+U relaxation (10 atoms, 160 k-points, spin-polarised, 2 steps): 30 s on 16 vCPUs (Intel Xeon).", "PBEsol+U single point with band energies, 3 runs (10 atoms, 160 k-points, spin-polarised): from 15 s (bands at 37 k-points) to 39 s (bands at 62 k-points) on 16 vCPUs, summing to 92 s.", "PBEsol+U single point with band energies, 2 runs (10 atoms, 160 k-points, bands at 10 k-points, spin-polarised): 63 to 89 s each on 4 vCPUs (Intel Xeon).", "PBEsol+U DFPT permittivity and Born charges with their ground state (10 atoms, 80 k-points, 7×7×7 k-mesh for the density and further k-points of its own for the field's response, spin-polarised): 6.0 min on 16 vCPUs (Intel Xeon).", "phono3py and FourPhonon, phonon Boltzmann transport with three-phonon scattering and randomly sampled four-phonon processes, after a fit of force constants to given forces (10 atoms, 990 three-phonon q-points): 5.4 min on 16 vCPUs (AMD EPYC).", "Together these used 32 vCPU-hours."]}}